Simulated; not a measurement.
{"formula": "TlFeSe2", "space_group": "C2/m", "property": "lattice thermal conductivity", "of": {"temperature_K": 600}, "method": {"name": "the phonons' Boltzmann equation with three-phonon, four-phonon and isotope scattering but none by spins, and wave-like tunnelling between branches, on forces from r²SCAN+rVV10", "program": "The DFT code, phono3py 4.13 and FourPhonon 1.3, with our own scripts for the force constants", "known_error": "In our tests near 300 K, some in PBEsol, crystals that were too anharmonic for this method or had imaginary modes came out at 0.3 to 4 times the measured value."}, "notes": ["The forces are those of the antiferromagnetic state that was calculated, at 0 K. Heat that the spins carry is left out, and so is their scattering of phonons. That scattering would lower the lattice's part, above all where the spins are disordered. In our test at 300 K, MnF₂, MnO and MnTe, and NiO and Fe₂O₃ with a U, came out at 0.7 to 1.4 times their measured conductivities, but Cr₂O₃ at 3.4 times.", "An element's sites are numbered in the order in which the structure lists them.", "Wavevectors q are in the reciprocal axes of the conventional cell.", "The vibrations are calculated without spin–orbit coupling, which can shift them with such heavy atoms.", "The remaining notes are on the crystal's structure and ground state.", "r²SCAN's large moments can open a gap in a chalcogenide or pnictide of Fe, Co or Ni that is really a metal, as FeSe is, though a real gap may also be over twice as wide.", "r²SCAN+rVV10 can choose the wrong magnetic order, or give one to a crystal that really has none."], "caution": "Some of these results are doubtful; see the notes after them.", "values": {"conductivity_W_per_m_K": null}, "structure": {"cell": {"a": 12.041, "b": 5.539, "c": 7.12, "beta": 119.16}, "sites": [["Tl", "4i", 0.1744, 0, 0.632], ["Fe", "4g", 0, 0.2486, 0], ["Se", "4i", 0.1771, 0, 0.0895], ["Se", "4i", 0.4592, 0, 0.7075]], "relaxed_in": "r²SCAN+rVV10", "starting_structure": "a measured one from the Crystallography Open Database"}, "ground_state": {"method": "r²SCAN+rVV10", "program": "dft", "energy_above_hull_meV_per_atom": 0, "magnetic_order": "antiferromagnetic"}, "notes_on_the_results": {"notes": ["The conductivity isn't settled, since at 600 K the calculated widths of its phonons are on average 18.1% of their frequencies, counting none as over 100%, and we trust this perturbation theory only up to 8%. Without four-phonon scattering, whose calculated rates are unsure once they are so high, the mean width would be 9.6%. The fitted force constants give no imaginary phonon.", "The solution itself came to 0.35 W/(m K), as a mean over directions. That and the figures below may be far off, and count as no values. In our tests, crystals that were too anharmonic mostly came out at 0.4 to 0.9 times their measured conductivities, but CuI at 4 times. The force constants were fitted to the forces in 86 randomly displaced supercells, with Born charges found by perturbation theory with PBEsol+U, on the crystal as relaxed in that, with a U of 3.5 eV on Fe.", "By direction, the solution came to 0.19 W/(m K) along a, 0.67 along b and 0.18 along c.", "The heat capacity is 1.58 MJ/(m³ K). In displacements as large as classical thermal motion's, the cubic forces are 30% of the harmonic ones. The strongest bonds set that figure, which says little of a loosely held atom. Over all the modes, most of which carry little heat, the phonons' widths are on average 18.1% of their frequencies, and would be 9.6% without four-phonon scattering. Four-phonon collisions make 41% of the scattering of those that carry the heat.", "Half of the heat is carried by phonons below 101 cm⁻¹, and nine tenths below 264, in a spectrum that reaches 313. Half is carried by free paths of over 1.0 nm, in modes that hold 6.4% of the heat capacity. Half is carried by phonons that are faster than 1.3 km/s, and half by those that live longer than 0.80 ps. These medians follow whichever modes still carry the heat, so more scattering can raise them. Those figures are of the mean over directions. In the worst one, half of the heat is carried by modes that hold 0.42% of the heat capacity, and the carriers' velocities have a median component that way of 0.73 km/s, and their lifetimes a median of 2.2 ps. In the best, those are 6.0%, 1.3 km/s and 0.75 ps.", "By frequency, in steps of 50 cm⁻¹ from zero, the shares of the heat are 31, 18, 23, 11, 4 and 12%, with 1% above 300. By branch, counted from the lowest at each wavevector, the first 6 carry 9, 9, 9, 0, 1 and 2%, and the other 18 together 70%.", "These are the 8 modes with the largest shares of the heat on this mesh of 1,430 wavevectors, each with its number of equivalent wavevectors, its frequency, speed and lifetime, and their joint share: branch 3 at q = (1/5, 0, −1/11), ×2, 13 cm⁻¹, 2.1 km/s, 12 ps, 1.3%; branch 3 at q = (0, 0, 1/11), ×2, 11 cm⁻¹, 2.2 km/s, 12 ps, 1.3%; branch 3 at q = (1/5, 0, 0), ×2, 14 cm⁻¹, 2.2 km/s, 8.5 ps, 1.0%; branch 3 at q = (1/5, 1/13, −1/11), ×4, 16 cm⁻¹, 2.0 km/s, 4.5 ps, 0.7%; branch 3 at q = (0, 1/13, 0), ×2, 14 cm⁻¹, 2.8 km/s, 4.5 ps, 0.7%; branch 1 at q = (0, 1/13, 1/11), ×4, 7 cm⁻¹, 1.0 km/s, 17 ps, 0.7%; branch 3 at q = (0, 1/13, 1/11), ×4, 17 cm⁻¹, 2.5 km/s, 2.8 ps, 0.7%; branch 2 at q = (1/5, 0, −1/11), ×2, 7 cm⁻¹, 1.2 km/s, 16 ps, 0.7%. The modes nearest Γ also stand for the longer waves that the mesh misses, so their shares, and those of the lowest frequencies, depend on the mesh. The four-phonon rates are sampled at random, so the lifetime and share of a mode that is scattered mostly that way can be far off.", "It would be 55% higher without four-phonon scattering, 1% higher with one isotope of each element, and 1% lower by relaxation times, which treat every collision as resisting the flow. Tunnelling between modes gives 36% of it, or 0.13 W/(m K), which is left out of the shares of the heat above. Our own correction for the longest sound waves, which phono3py's mesh samples poorly, gives 3% of the conductivity. In grains of 100 nm, whose walls scatter every phonon, it is 0.34 W/(m K), or 97% as much. That includes 0.13 W/(m K) of tunnelling, which was calculated again with the walls' scattering added to the modes' widths. Of the heat in those grains, tunnelling aside, half is carried below 103 cm⁻¹ and nine tenths below 268, and the lowest three branches carry 25%. With tunnelling, the conductivity within such a grain is 0.18 W/(m K) along a, 0.66 along b and 0.18 along c. Tunnelling isn't calculated again for the mean values without four-phonon scattering and with one isotope of each element, but is held at 0.13 W/(m K).", "By the fitted force constants, the lowest optical mode at Γ is 31 cm⁻¹, moving the atoms mostly along b, with 100% of its kinetic energy on Tl; and the lowest mode of the waves that double the cell, at q = (1/2, 1/2, 1/2), is 11 cm⁻¹, with 78% of its kinetic energy on Tl and 20% on Se (13% on Se1). Under 40 cm⁻¹ the fit can be off by tens of cm⁻¹, and can hide a weak instability. A mode can be low because its atoms are heavy, so these shares needn't show which atom is held most loosely.", "At 600 K its phonons are strongly damped. Heat then also shifts their frequencies, which is left out, and can change the value by a third or more.", "A separate calculation of its harmonic spectrum, by frozen waves, found no imaginary mode at its own wavevectors."]}, "run_times": {"this_property": ["Drawing of randomly displaced supercells: 1 s on 4 vCPUs (AMD EPYC).", "r²SCAN+rVV10 single point, 90 runs (spin-polarised): from 26 s (48 atoms, 6 k-points) to 1.8 min (80 atoms, 6 k-points) on 16 vCPUs (AMD EPYC), summing to 88 min.", "PBEsol+U single point (16 atoms, 30 k-points, spin-polarised): 16 s on 4 vCPUs (AMD EPYC).", "PBEsol+U single point (16 atoms, 192 k-points, spin-polarised): 23 s on 16 vCPUs (AMD EPYC).", "PBEsol+U relaxation, 2 runs (16 atoms, spin-polarised): 15 s (98 k-points, 2 steps) and 22 s (48 k-points, 7 steps) on 16 vCPUs (AMD EPYC).", "PBEsol+U single point with band energies, 2 runs (16 atoms, 98 k-points, spin-polarised): 24 s (bands at 40 k-points) and 26 s (bands at 104 k-points) on 16 vCPUs (AMD EPYC).", "PBEsol+U DFPT permittivity and Born charges with their ground state (16 atoms, 64 k-points, further k-points of its own for the field's response, spin-polarised): 1.8 min on 16 vCPUs (AMD EPYC).", "phono3py and FourPhonon, phonon Boltzmann transport with three-phonon scattering and randomly sampled four-phonon processes, after a fit of force constants to given forces (8 atoms, 1,430 three-phonon q-points): 6.4 min on 16 vCPUs (AMD EPYC).", "Together these used 26 vCPU-hours."]}}